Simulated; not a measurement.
{"formula": "Sr2FeOsO6", "space_group": "Fm-3m", "property": "quasiparticle band gap", "method": {"name": "G₀W₀ from r²SCAN+U, without phonons or spin–orbit coupling", "program": "VASP 6.6.1", "known_error": "We have no test of this start against measurement, and in our tests on 16 magnetic insulators of 3d metals, G₀W₀ from r²SCAN missed the measured gap, mostly an optical one, by 0.35 eV on average and by 1.1 at worst, and was usually too narrow, but in one more, which r²SCAN leaves nearly without a gap, it was 2.3 eV too narrow."}, "notes": ["The remaining notes are on the crystal's structure and ground state.", "A real form can lie above another if it is made at high pressure or temperature. DFT can also misrank two forms, as r²SCAN puts rutile above anatase, and hcp Co above bcc.", "The magnetic orders were compared without spin–orbit coupling, which is strong on Os, and can change which is lowest.", "r²SCAN+U can choose the wrong magnetic order, or give one to a crystal that really has none."], "caution": "The crystal's structure or ground state is in some doubt; see the notes after the results.", "values": {"band_gap_eV": null}, "structure": {"cell": {"a": 7.88}, "sites": [["Sr", "8c", 0.25, 0.25, 0.25], ["Fe", "4a", 0, 0, 0], ["Os", "4b", 0.5, 0.5, 0.5], ["O", "24e", 0.2531, 0, 0]], "relaxed_in": "r²SCAN+U (U = 2.5 eV on Fe)", "starting_structure": "a calculated one from the Materials Project"}, "ground_state": {"method": "r²SCAN+U", "program": "our DFT code", "energy_above_hull_meV_per_atom": 8, "band_gap_eV": 0.65, "band_gap_with_spin_orbit_eV": 0.59, "magnetic_order": "antiferromagnetic"}, "notes_on_the_results": {"notes": ["G₀W₀ gives no result, since VASP's run in r²SCAN+U ended with no gap, and so would screen the crystal as a metal. The ground state has a gap, so that run probably settled in another state.", "The remaining notes are on the crystal's structure and ground state.", "The crystal lies 8 meV per atom above another structure of this formula, one from our own calculations in space group I4/m.", "In its magnetic order, a distortion strains the crystal by up to 0.8%, which is averaged out in the structure that is given.", "The crystal has moments on Os, which has no U, and in our tests on such compounds the gap in r²SCAN+U was typically a third of HSE06's."]}, "run_times": {"this_property": ["VASP, ground state for G₀W₀, unfinished (20 atoms, 2 k-points): 4.9 min on 16 vCPUs (AMD EPYC)."]}}